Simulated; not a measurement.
{"film": "amorphous InGaZnO₄ (cooled at 3 K/ps)", "defect": "one added H", "method": "Plane-wave PAW DFT in VASP 6.6.1, with the potentials In_d, Ga_d_GW, Zn, O and H, at 450 eV, in a periodic amorphous cell of about 72 metal atoms, made self-consistent at the one k-point (¼, ¼, ¼). Each run begins with a rough one in PBEsol, which in a charged cell gives a BRMIX warning, as it starts from neutral atoms. Every run is a single point at a structure that r²SCAN relaxed in our DFT code, in a cell that a learned potential had quenched. A defect's structure is a minimum from a search about one site. It needn't be the lowest there, nor its charge the stable one. The cell has one defect for about 100 O, and a uniform background cancels any charge. Its O are matched to the perfect film's by the least movement, which also names any vacant site, and a distance from the defect is from the nearest of that site and its H. r²SCAN and LAK are meta-GGAs, and HSE06 is a screened hybrid. A shift is a core electron's binding energy, as XPS sees it, less its element's mean in the perfect cell. An initial-state shift has no hole, and is that of the depth of r²SCAN's 1s level, for the metals too. A shift with the hole comes from the cost in total energy of taking an electron from one atom's O 1s, In 3d, Ga 2p or Zn 2p shell and out of the cell, while the valence electrons relax, without spin, and the atoms and the other core electrons are held. That cost less the 1s level's depth is set against its mean over eight O, or two atoms of that metal, drawn at random from the perfect cell, and the difference is added to the initial-state shift. A defect's cell is aligned with the perfect one on the levels of the half of the atoms that lie furthest from the defect. The atoms described are any hydroxyl's O, the nearest metal to any H on metal and, where electrons are trapped, the nearby metal or pair of metals whose spheres gain most s electrons in r²SCAN. Beside an H, those must also match the metals that hold the electrons in our DFT code. If that leaves no O or no metal, the most changed one is added, which is that within 4 Å whose 1s level the defect moves most, up or down. In, Ga and Zn count as bonded to O within 2.65, 2.35 and 2.5 Å, and to H within 2.45, 2.2 and 2.25, and H to O within 1.3.", "film's_making": "The film is modelled by 8 cubic, periodic and stoichiometric cells of 168 atoms, with no surface and no hydrogen of their own. A learned potential cooled each from a melt, at 3 K/ps from 1,900 to 700 K, at no pressure. r²SCAN relaxed the cells to zero pressure, though a cube keeps a shear stress of about 1 GPa, and aged them: it put a vacancy (neutral, and +2) or a proton at each O, or a hydride beside each metal atom, relaxed, undid that and relaxed again, and kept any form that was over 0.04 eV lower with no O–O or metal–metal bond. A wider search can still find lower ones. A sputtered or ALD film isn't made so, and its structure may differ.", "known_errors": "An initial-state shift can have the wrong sign beside a defect: in our first 450 or so defects, r²SCAN's hole added 0.4 to 1.0 eV at a hydroxyl, and took 0.3 to 1.0 eV from a metal with trapped electrons, 0.2 ± 0.1 from a hydride's metal and 0.1 ± 0.2 from an O beside a vacancy. Beside a charged defect that was alone, with no free carriers, the shifts would be roughly 0.2 eV higher for each positive charge and lower for each negative one, which can be 100% of them, and that isn't added. The few drawn atoms leave the zero of the shifts with a hole unsure by about 0.04 eV, or 8% of a shift of 0.5 eV. In five defects' cells, a cutoff of 600 eV or four k-points moved r²SCAN's shifts by at most 0.01 eV, or 2% of their mean size. Between gases, such shifts were within about 5% of those of PySCF with all electrons, though each metal had only two or three gases. No larger cell was tried, and no second code has repeated a film.", "lab_check": "Against hydroxyls' measured O 1s shifts in eight crystalline hydroxides and oxyhydroxides, r²SCAN's were 14% (0.16 eV) off on average, mostly too small, which passes our bar of 25%. LAK's and HSE06's were 12% off. In amorphous InGaZnO₄, ZnGa₂O₄ and ZnAl₂O₄, seven separations of O 1s from a metal's line, less the same in that metal's own oxide, were 92% (0.23 eV) off in r²SCAN, which misses that bar, though the sources themselves scatter by 0.1 to 0.3 eV. The shifts of metal–metal bonds in GaSe and InSe had the right sign and were 33% too small, but are too few for a test. No shift at a vacancy or a hydride was checked.", "series": "XPS shifts: added H atoms in amorphous InGaZnO₄ (cooled at 3 K/ps)", "cell": {"name": "cell 3, site 115", "atoms_with_no_defect": "In24 Ga24 Zn24 O96", "side_Å": 12.85, "film's_density_g/cm³": 5.88}, "charge": "−1", "hydrogen_is": "H on metal", "atoms_within_4_Å_of_the_defect_or_described_below,_by_their_numbers_in_this_cell,_xyz_in_Å": "H 168: 0.00 0.00 0.00; In 2: -0.41 -1.67 -0.50; Ga 34: 0.63 1.69 1.15; O 155: -1.26 1.36 1.59; O 100: -0.23 2.38 -0.62; O 131: 1.53 0.06 -2.04; O 115: 1.81 -1.87 0.04; Ga 47: 2.55 -0.24 -0.49; O 126: -2.45 -0.47 -0.86; O 121: -0.41 -1.91 1.87; O 116: 2.31 1.39 0.30; Ga 28: -0.86 -0.25 2.63; Ga 31: 0.82 1.81 -2.02; O 156: 0.98 0.49 2.62; In 15: -2.24 1.71 -0.39; O 122: -0.48 -1.88 -2.70; Ga 30: 1.34 -2.65 1.76; O 162: -0.92 -3.65 -0.17; Ga 29: 1.27 -1.38 -3.28; O 128: -2.86 -0.49 2.53; O 149: 0.88 3.49 1.50; O 143: -0.24 1.83 -3.50", "about_this_form": ["This form came from a search for H on metal, which usually isn't the lowest at this charge: in r²SCAN a hydroxyl beside a metal–metal bond is often lower.", "The film doesn't go back once this defect is undone, so its changes include a lasting rearrangement."], "atoms": [{"line": "O 1s of atom 128", "is": "the most changed O within 4 Å", "neighbours_(and_how_many_O_each_metal_has)": "Ga at 2.01 Å (5 O), In at 2.06 Å (5 O), Zn at 2.10 Å (4 O), In at 2.19 Å (6 O)", "from_the_defect_Å": 3.85, "in_the_perfect_film": "Ga at 1.90 Å (4 O), In at 2.08 Å (5 O), Zn at 2.08 Å (4 O), In at 2.19 Å (6 O)", "moved_from_there_Å": 0.23, "initial-state_shift_in_r²SCAN_eV": 0.12, "of_which_the_change_from_the_perfect_film_eV": -0.43, "shift_with_the_hole_eV": {"r²SCAN": -0.06, "LAK": -0.08, "HSE06": -0.06}}, {"line": "In 3d of atom 2", "is": "the nearest metal to an H on metal", "neighbours": "O at 2.08, 2.22, 2.29, 2.38 and 2.39 Å; H at 1.79 Å; nearest metal Ga at 3.02 Å", "from_the_defect_Å": 1.79, "in_the_perfect_film": "O at 2.08, 2.12, 2.18, 2.23 and 2.39 Å; nearest metal Ga at 3.08 Å", "moved_from_there_Å": 0.09, "initial-state_shift_in_r²SCAN_eV": 0.29, "of_which_the_change_from_the_perfect_film_eV": -0.27, "shift_with_the_hole_eV": {"r²SCAN": 0.04, "LAK": 0.09, "HSE06": 0.04}}], "other_atoms_within_4_Å": {"columns": "the atom (and its neighbours), its distance from the defect in Å, its initial-state shift in r²SCAN, and the change in that from the perfect film, in eV", "rows": ["Ga 34 (5 O and 1 H, was 4 O) 2.14 -0.25 -0.13", "O 155 (InGa2Zn, was InGa2) 2.45 -0.16 -0.22", "O 100 (InGa2Zn, was InGaZn) 2.47 0.13 0.36", "O 131 (Ga3) 2.55 0.11 -0.40", "O 115 (InGa2) 2.60 0.02 -0.10", "Ga 47 (4 O) 2.61 -0.05 -0.18", "O 126 (In4) 2.64 0.46 -0.31", "O 121 (In2Ga2) 2.71 0.38 -0.04", "O 116 (InGa2) 2.71 0.01 -0.30", "Ga 28 (5 O, was 4 O) 2.78 -0.13 -0.10", "Ga 31 (4 O) 2.83 -0.28 0.00", "O 156 (InGa2, was In2Ga) 2.84 -0.42 -0.11", "In 15 (6 O) 2.84 0.58 0.04", "O 122 (In2GaZn) 3.32 0.67 -0.01", "Ga 30 (4 O, was 5 O) 3.45 0.45 0.05", "O 162 (In2Zn) 3.77 -0.49 0.07", "Ga 29 (4 O) 3.78 0.28 -0.13", "O 149 (InGaZn) 3.90 -0.39 -0.12", "O 143 (Ga2Zn) 3.96 0.04 -0.13"]}, "initial-state_shifts_in_r²SCAN_of_the_cell's_96_O": {"mean_change_from_the_perfect_film_of_the_13_within_4_Å_eV": -0.13, "greatest_eV": {"here": 0.98, "at_the_same_sites_in_the_perfect_film": 1.07}, "number_over_+0.8_eV": {"here": 1, "at_the_same_sites_in_the_perfect_film": 1}}, "rough_addition_to_the_shifts_beside_the_defect_if_it_were_alone,_with_no_background_or_free_carriers,_as_a_point_charge_in_the_film's_calculated_static_permittivity_eV": -0.2, "mean_seconds_for_one_hole_on_16_vCPUs,_with_the_last_two_starting_from_r²SCAN's_orbitals": {"the start in PBEsol": 262, "r²SCAN": 482, "LAK": 580, "HSE06": 2902}, "run_times": ["r²SCAN ground state, with core levels and field gradients, in VASP, 2 runs (168 to 169 atoms): 700 to 847 s each on 16 vCPUs (AMD EPYC).", "single points with a core hole in r²SCAN, then LAK, then HSE06, in VASP, 2 runs (169 atoms): 4,123 to 4,331 s each on 16 vCPUs (AMD EPYC, Intel Xeon).", "LAK ground state, with core levels and field gradients, in VASP (169 atoms): 877 s on 16 vCPUs (Intel Xeon).", "HSE06 ground state, with core levels and field gradients, in VASP (169 atoms): 2,621 s on 16 vCPUs (Intel Xeon)."]}